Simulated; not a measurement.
{"formula": "Ti6VGa", "space_group": "Amm2", "property": "magnetic moments under pressure", "method": {"name": "r²SCAN, from cells of slightly less and more volume with the shape and atoms relaxed, at 0 K", "program": "dft", "known_error": "In our tests of r²SCAN on three strongly magnetic metals, the net moment's fall with pressure was within 12% of the measured one in two of them, but three times too small in YFe₂, and in 29 crystals whose d ln m/d ln V was 1 or more, another meta-GGA found no magnetic order in half, and typically differed by a factor of two in the rest."}, "notes": ["The remaining notes are on the crystal's structure and ground state.", "r²SCAN can give a metal moments that are too large, or that the real one lacks, and can choose the wrong order."], "caution": "The crystal's structure or ground state is in some doubt; see the notes after the results.", "values": {"log_moment_slope_with_log_volume": 1.46, "hydrostatic_bulk_modulus_GPa": 109}, "structure": {"cell": {"a": 4.558, "b": 6.411, "c": 9.198}, "sites": [["Ti", "2a", 0, 0, 0], ["Ti", "2b", 0.5, 0, 0.253], ["Ti", "4d", 0, 0.2492, 0.7465], ["Ti", "4e", 0.5, 0.2378, 0.5072], ["V", "2a", 0, 0, 0.4921], ["Ga", "2b", 0.5, 0, 0.7642]], "relaxed_in": "r²SCAN", "starting_structure": "a calculated one from the Alexandria database"}, "ground_state": {"method": "r²SCAN", "program": "dft", "energy_above_hull_meV_per_atom": 45, "magnetic_order": "antiferromagnetic"}, "notes_on_the_results": {"notes": ["With 2% less and more volume (steps of 0.02 in ln V), and the shape and atoms relaxed, in the same magnetic order, the pressure changes by +2.27 and −2.11 GPa, which is a bulk modulus of 109 GPa. Each 1% of volume changes a by 0.34%, b by 0.29% and c by 0.37%.", "The integral of the spin density's size, which is 1.04 μB per atom, changes by −2.92% when squeezed and by +2.90% when stretched, so d ln m/d ln V is 1.46.", "The remaining notes are on the crystal's structure and ground state.", "The crystal's relaxation began in space group P-6m2 with 8 atoms in the primitive cell, and didn't keep that symmetry.", "Against the structure on which the magnetic orders were first compared, the lowest one's relaxation strains the crystal by up to 10.3% and shifts atoms by up to 0.44 Å."]}, "run_times": {"this_property": ["r²SCAN relaxation in a fixed cell, 8 runs (16 atoms, 320 k-points, spin-polarised): from 41 s (2 steps) to 72 s (4 steps) on 16 vCPUs (AMD EPYC), summing to 7.0 min."]}}